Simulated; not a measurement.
{"formula": "Y3Ga5Al6", "space_group": "Pmmn", "property": "orbital make-up of the electronic states", "method": {"name": "r²SCAN, with Löwdin's projections of the states", "program": "our DFT code", "known_error": "In our tests on 61 crystals, our DFT code and VASP agreed within 0.05 eV on a centre and 1 point on a share nine times in ten, but another choice of orbitals often changes a share by 10 to 60% of itself, and typically moves a centre by 0.1 eV, or by 0.3 for an early metal's d and 0.7 for a metal's p."}, "notes": ["Our DFT code projects the states on free atoms' orbitals, made orthogonal by Löwdin's method, and our own script averages over energy, so counts and shares are approximate.", "A shell's centre is the mean energy of the middle 80% of its filled states, over all its element's atoms, and its marks are the means around their 10% and 90% points. Its count includes its share of the bonds, so a formally empty shell has one too.", "Energies are from the Fermi level, and states are counted down to −17 eV. A shell may have gaps between its marks, so its centre is a mean and needn't be a level. Weight in a distant band can pull a mark far out, and the centre too.", "Densities of states are of both spins, and are converged to about 5%, except beside narrow peaks and in dips. Those at the Fermi level are averaged over about 0.1 eV, so beside a steep edge they take in its tail.", "The rest of the states lies in shells that aren't named, such as most elements' outer s, or in no orbital, as between the atoms. Most metals' empty p shells aren't projected on, so their neighbours' counts and shares take in part of that weight.", "The d shell of Y is wide enough to take in part of the neighbours' states, so its weight in the filled states and at the Fermi level can be too high."], "structure": {"origin_choice": 2, "cell": {"a": 4.172, "b": 12.785, "c": 9.909}, "sites": [["Y", "2a", 0.25, 0.25, 0.2382], ["Y", "4e", 0.25, 0.5733, 0.2515], ["Ga", "2a", 0.25, 0.25, 0.7109], ["Ga", "4e", 0.25, 0.1181, 0.967], ["Ga", "4e", 0.25, 0.5853, 0.6392], ["Al", "2b", 0.25, 0.75, 0.0364], ["Al", "2b", 0.25, 0.75, 0.4834], ["Al", "4e", 0.25, 0.0988, 0.5112], ["Al", "4e", 0.25, 0.5776, 0.8928]], "relaxed_in": "r²SCAN", "starting_structure": "a calculated one from the Alexandria database"}, "values": {"filled_shells": {"Y 4d": {"electrons_per_atom": 2.3, "centre_eV": -2.64, "lower_mark_eV": -7.1, "upper_mark_eV": -0.6}, "Ga 4s": {"electrons_per_atom": 1.1, "centre_eV": -7.04, "lower_mark_eV": -10.1, "upper_mark_eV": -2.1}, "Ga 4p": {"electrons_per_atom": 2.3, "centre_eV": -3.69, "lower_mark_eV": -7.6, "upper_mark_eV": -1.1}, "Al 3p": {"electrons_per_atom": 2.0, "centre_eV": -4.26, "lower_mark_eV": -8.9, "upper_mark_eV": -1.2}}, "states_at_the_fermi_level_per_eV_per_atom": 0.2, "mean_states_per_eV_per_atom_in_ranges_from_the_fermi_level": {"−1.5 to 0 eV": 0.31, "−0.3 to 0 eV": 0.24, "0 to 0.3 eV": 0.29, "0 to 1.5 eV": 0.48}, "shares_at_the_fermi_level_percent": {"Y 4d": 30, "Ga 4p": 29, "Al 3p": 19, "Ga 4s": 8, "the rest": 14}, "states_at_the_fermi_level_per_eV_per_atom_of_its_element": {"Y 4d": 0.28, "Ga 4s": 0.044, "Ga 4p": 0.16, "Al 3p": 0.089}}, "ground_state": {"method": "r²SCAN", "program": "our DFT code", "energy_above_hull_meV_per_atom": 26, "magnetic_order": "none"}, "notes_on_the_results": {"notes": ["Within 1.5 eV of the Fermi level the density of states, per eV and atom and averaged over about 0.1 eV, is highest (0.58) at +1.30 eV. Within 1.5 eV of the Fermi level it is lowest (0.20) at the Fermi level."]}, "run_times": {"this_property": ["Our DFT code, r²SCAN single point with density of states (28 atoms, 108 k-points, 672-point k-mesh for the density of states): 2.6 min on 16 vCPUs (Intel Xeon)."]}}